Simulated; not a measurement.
{"material": "amorphous SiO₂/largely crystalline HfO₂ with an oxide layer of 50% Al and 50% La", "family": "dipole layers between amorphous silica and largely crystalline hafnia", "design": {"dopant": "Al", "codopant": "La", "share": 50}, "added_cations_1e14_per_cm2": {"Al": 3.63, "La": 3.63}, "method": "Learned potentials made this structure. NEP89 quenched the two films, and PET-MAD relaxed them, and then, with every mass set to 25 u, melted the middle of the stack at 5000 K, held it at 3200 K for 4.5 ps, cooled it to 1400 K in 9 ps and then to 100 K, and relaxed it. r²SCAN at 500 eV (PAW, Γ point, dipole correction) then relaxed it for up to 12 steps, towards 0.12 eV/Å. Atoms tagged 0 stayed where the potentials put them, and those tagged 2 moved as one body. The undoped stacks' and crystalline oxides' values were calculated beforehand in the DFT code, with the same PAW files. A threshold shift is the vacuum step of a blank, which is the same stack with a layer of HfO₂, less this stack's.", "check_against_measurements": "This method missed its check: for six elements, differences between mean shifts were 0.32 V off, where 0.25 was allowed and predicting no change gives 0.44. That supports a large change's direction, and not its size. The other quantities are unchecked. Measured with Al alone, in other stacks: +40 mV for each 10¹⁴/cm² (Suarez-Segovia et al., IEEE Electron Device Letters), and +0.12 V for 0.56 nm of its oxide (Zheng et al., IEEE Transactions on Electron Devices, 2022).", "limits": "There is no silicon channel, gate metal or fixed charge, and the layer was put at the interface by hand. The potentials have no explicit long-range electrostatics. PET-MAD's energies favour large dipoles more than r²SCAN's do, so it probably exaggerates differences between layers. The slab's free faces can set its gap. The melt's height is fixed by an assumed volume for each oxide, which the added thickness mostly repeats.", "note": "This is one small glass. Its step scatters from glass to glass by 0.6 to 1.2 V, depending on the layer, so only the mean of many is a prediction. A state's shares are as the DFT code divides it among the atoms, and another division would give other shares.", "zero_of_the_shifts": "The blank only adds HfO₂ to HfO₂, which should shift nothing, yet its vacuum step lies 0.26 ± 0.05 V from that of the stack with no layer, for an unknown cause. So the zero of these shifts is unsure by about that much, and those from the blank were mostly more negative than the measured ones.", "threshold_shift_of_all_cells_V": {"mean": -0.405, "standard_error": 0.08, "cells": 128, "mean_from_the_stack_with_no_layer": -0.14}, "r2SCAN": {"vacuum_step_hafnia_less_silica_eV": 0.359, "slab_gap_eV": 3.567, "highest_filled_state_shares": {"O": 0.96, "Si": 0.0, "Hf": 0.04, "La": 0.0, "Al": 0.0}, "lowest_empty_state_shares": {"O": 0.65, "Si": 0.34, "Hf": 0.0, "La": 0.0, "Al": 0.0}, "threshold_shift_V": -1.981, "largest_force_left_eV_per_angstrom": 0.723, "dopants": {"Al": {"effective_coordination_number": 3.92, "oxygen_bond_angstrom": 1.753, "share_of_its_oxygens_on_Si": 0.57, "share_of_its_oxygens_on_Hf": 0.29}, "La": {"effective_coordination_number": 5.02, "oxygen_bond_angstrom": 2.407, "share_of_its_oxygens_on_Si": 0.44, "share_of_its_oxygens_on_Hf": 0.56}}, "Si_O_Si_bridges": 40, "oxygens_on_one_Si": 15, "O_O_bonds": 0}, "structure_from_the_learned_potentials": {"cell_angstrom": [10.5, 10.5, 29.0], "elements": "O Si O Si O O O Si Si Si Si O O O O O O O Si O O O O O O O O Si Si O O O Si Si Si Si O O O O O Si O Si Si O O Si O O O Si Si Si O O Si O O O O O O O O O O Si Si O O Si O O O O Hf O Hf O Hf O O O O O O O Hf O O O O Hf O Hf Hf Hf Hf Hf O O O O O O O O Hf Hf O O O O O O O O Hf Hf O O Hf O Hf O O Hf O Hf O Hf O O Hf O Hf O Hf Hf O Hf O O La Al Al O O La La O Al O O La O O O O O Al O O", "tags": "11100011011101111000110011011101001011001111000111100000000100000100000112211211111112122112122122112222121111211122211212222222211211212212112211111111111111111111", "positions_angstrom": [[9.7, 4.668, 15.067], [4.779, 10.442, 12.91], [6.838, 2.23, 10.297], [8.991, 2.382, 6.434], [5.299, 9.043, 7.334], [9.316, 6.219, 5.348], [0.663, 0.089, 14.291], [8.927, 9.765, 10.854], [4.609, 7.704, 7.916], [1.609, 2.295, 11.771], [6.264, 2.382, 11.849], [1.272, 0.693, 11.773], [9.418, 9.768, 7.696], [9.516, 10.167, 12.343], [7.061, 5.356, 9.778], [3.036, 7.154, 11.753], [4.409, 4.969, 9.679], [3.86, 3.095, 8.222], [1.38, 1.75, 6.793], [6.755, 5.609, 5.341], [2.094, 2.918, 13.135], [4.635, 7.728, 9.485], [10.026, 8.776, 5.347], [5.055, 3.831, 6.082], [9.619, 7.403, 15.172], [8.781, 0.626, 9.949], [8.08, 2.36, 7.788], [5.72, 5.137, 10.631], [0.498, 4.803, 10.596], [1.941, 6.463, 14.056], [10.437, 7.407, 7.546], [4.988, 1.407, 12.151], [5.292, 5.45, 6.014], [2.692, 6.386, 6.365], [3.022, 1.421, 9.244], [8.342, 5.941, 8.974], [5.618, 6.379, 11.716], [9.7, 5.359, 9.747], [0.071, 2.704, 6.707], [8.96, 0.892, 5.73], [1.846, 4.56, 9.687], [0.591, 10.093, 12.777], [0.389, 3.254, 11.168], [1.68, 7.026, 12.555], [9.948, 10.167, 6.198], [8.339, 5.241, 7.533], [8.464, 3.611, 5.515], [7.638, 1.427, 9.129], [7.667, 8.924, 11.322], [0.986, 8.526, 12.594], [5.798, 3.95, 11.736], [4.161, 2.634, 6.7], [5.199, 0.071, 7.848], [8.218, 5.172, 5.914], [0.951, 0.298, 6.195], [2.693, 2.35, 6.028], [10.4, 7.28, 5.915], [2.547, 5.174, 7.458], [3.906, 0.121, 8.827], [10.067, 8.877, 10.014], [8.208, 7.57, 8.815], [5.4, 6.366, 7.381], [3.919, 6.022, 5.331], [6.625, 0.3, 8.556], [1.715, 1.569, 8.357], [2.873, 2.166, 10.61], [4.995, 1.237, 6.722], [9.597, 8.398, 8.546], [3.162, 4.442, 8.786], [3.12, 7.67, 7.259], [1.366, 6.71, 5.514], [8.78, 5.997, 15.05], [5.465, 4.815, 14.582], [1.849, 9.756, 23.665], [1.85, 6.258, 23.669], [0.241, 6.413, 20.076], [4.521, 4.323, 19.458], [1.847, 2.756, 23.665], [7.053, 6.128, 18.416], [5.825, 4.588, 17.816], [7.254, 1.482, 19.593], [5.6, 6.088, 19.936], [6.09, 0.962, 18.121], [0.741, 5.887, 11.779], [4.643, 9.599, 16.999], [4.254, 4.508, 21.655], [5.645, 7.452, 17.588], [9.504, 4.514, 21.654], [3.0, 8.007, 23.24], [5.647, 9.4, 19.788], [0.922, 2.926, 19.973], [9.507, 8.006, 21.656], [0.64, 7.06, 17.74], [2.996, 1.006, 23.238], [6.775, 1.009, 21.852], [0.97, 4.834, 19.126], [0.414, 9.756, 22.135], [5.665, 6.258, 22.14], [6.53, 9.348, 17.912], [9.984, 8.094, 19.11], [9.5, 1.013, 21.653], [1.529, 4.508, 21.851], [9.54, 9.76, 23.603], [9.538, 2.76, 23.605], [8.239, 10.329, 18.913], [9.542, 6.258, 23.611], [7.6, 10.195, 16.096], [5.668, 7.562, 14.087], [6.976, 1.403, 14.948], [1.304, 0.984, 19.444], [6.779, 4.509, 21.849], [3.033, 0.23, 18.965], [8.699, 5.01, 18.726], [2.725, 1.243, 16.034], [4.25, 1.008, 21.655], [7.101, 6.258, 23.668], [4.291, 9.759, 23.613], [1.948, 8.795, 15.82], [4.077, 1.027, 17.42], [8.246, 1.008, 23.237], [10.01, 9.242, 17.279], [4.291, 6.255, 23.608], [8.25, 8.007, 23.239], [1.534, 8.007, 21.849], [2.996, 4.506, 23.239], [7.098, 2.76, 23.666], [6.781, 8.006, 21.851], [5.661, 2.759, 22.139], [7.1, 9.756, 23.666], [9.175, 0.605, 17.266], [3.834, 3.024, 18.005], [5.662, 9.757, 22.14], [8.59, 2.172, 15.928], [0.478, 9.705, 19.973], [0.411, 2.758, 22.136], [5.362, 2.111, 15.784], [8.248, 4.508, 23.239], [1.525, 1.007, 21.848], [9.048, 3.937, 17.085], [0.413, 6.259, 22.139], [5.794, 2.821, 20.079], [4.793, 4.016, 16.239], [4.256, 8.013, 21.658], [4.288, 2.757, 23.607], [1.504, 4.277, 14.904], [6.098, 5.967, 13.474], [2.23, 10.409, 15.064], [7.866, 6.166, 13.703], [8.56, 2.376, 18.461], [3.86, 8.16, 19.336], [3.918, 7.496, 15.509], [6.107, 10.373, 13.893], [0.393, 8.082, 16.299], [7.26, 2.219, 13.11], [7.876, 5.644, 16.387], [7.719, 8.682, 13.606], [2.846, 5.426, 19.233], [3.233, 5.194, 16.144], [0.492, 4.134, 17.312], [8.038, 7.849, 18.627], [3.484, 10.164, 13.834], [4.515, 7.792, 11.196], [4.892, 9.346, 11.77], [0.474, 1.214, 17.741]]}, "structure_after_r2SCAN": {"cell_angstrom": [10.5, 10.5, 29.0], "elements": "O Si O Si O O O Si Si Si Si O O O O O O O Si O O O O O O O O Si Si O O O Si Si Si Si O O O O O Si O Si Si O O Si O O O Si Si Si O O Si O O O O O O O O O O Si Si O O Si O O O O Hf O Hf O Hf O O O O O O O Hf O O O O Hf O Hf Hf Hf Hf Hf O O O O O O O O Hf Hf O O O O O O O O Hf Hf O O Hf O Hf O O Hf O Hf O Hf O O Hf O Hf O Hf Hf O Hf O O La Al Al O O La La O Al O O La O O O O O Al O O", "tags": "11100011011101111000110011011101001011001111000111100000000100000100000112211211111112122112122122112222121111211122211212222222211211212212112211111111111111111111", "positions_angstrom": [[10.017, 5.03, 14.728], [4.793, 10.561, 12.86], [6.782, 2.294, 10.162], [8.991, 2.382, 6.434], [5.299, 9.043, 7.334], [9.316, 6.219, 5.348], [0.705, 0.239, 14.208], [8.947, 9.858, 10.826], [4.609, 7.704, 7.916], [1.675, 2.435, 11.721], [6.233, 2.438, 11.704], [1.334, 0.84, 11.7], [9.418, 9.768, 7.696], [9.578, 10.296, 12.279], [7.068, 5.333, 9.747], [3.076, 7.204, 11.616], [4.411, 5.041, 9.601], [3.86, 3.095, 8.222], [1.38, 1.75, 6.793], [6.755, 5.609, 5.341], [2.244, 3.059, 13.042], [4.689, 7.776, 9.474], [10.026, 8.776, 5.347], [5.055, 3.831, 6.082], [9.789, 7.821, 14.912], [8.816, 0.709, 9.906], [8.08, 2.36, 7.788], [5.705, 5.177, 10.574], [0.517, 4.905, 10.597], [1.959, 6.751, 13.984], [10.437, 7.407, 7.546], [4.97, 1.47, 12.032], [5.292, 5.45, 6.014], [2.692, 6.386, 6.365], [3.038, 1.444, 9.229], [8.342, 5.941, 8.974], [5.683, 6.434, 11.635], [9.711, 5.411, 9.739], [0.071, 2.704, 6.707], [8.96, 0.892, 5.73], [1.853, 4.636, 9.682], [0.652, 10.236, 12.688], [0.413, 3.367, 11.182], [1.736, 7.198, 12.458], [9.948, 10.167, 6.198], [8.339, 5.241, 7.533], [8.464, 3.611, 5.515], [7.633, 1.44, 9.096], [7.65, 9.109, 11.316], [1.096, 8.713, 12.423], [5.685, 3.959, 11.617], [4.161, 2.634, 6.7], [5.199, 0.071, 7.848], [8.218, 5.172, 5.914], [0.951, 0.298, 6.195], [2.693, 2.35, 6.028], [10.4, 7.28, 5.915], [2.547, 5.174, 7.458], [3.906, 0.121, 8.827], [10.054, 8.914, 10.002], [8.208, 7.57, 8.815], [5.4, 6.366, 7.381], [3.919, 6.022, 5.331], [6.625, 0.3, 8.556], [1.715, 1.569, 8.357], [2.91, 2.302, 10.531], [4.995, 1.237, 6.722], [9.597, 8.398, 8.546], [3.162, 4.442, 8.786], [3.12, 7.67, 7.259], [1.366, 6.71, 5.514], [9.089, 6.342, 14.726], [6.234, 4.773, 14.298], [2.219, 10.541, 23.363], [2.22, 7.043, 23.367], [0.665, 7.276, 19.834], [4.766, 5.101, 19.157], [2.218, 3.541, 23.363], [7.443, 6.67, 18.055], [6.146, 5.178, 17.558], [7.272, 2.004, 19.252], [5.953, 6.743, 19.555], [6.349, 1.503, 17.582], [0.771, 6.04, 11.725], [4.619, 9.957, 17.34], [4.624, 5.294, 21.354], [6.4, 8.01, 16.869], [9.874, 5.299, 21.352], [3.37, 8.792, 22.939], [5.96, 10.393, 19.638], [1.046, 3.713, 19.66], [9.878, 8.791, 21.354], [0.598, 7.419, 17.489], [3.367, 1.792, 22.936], [7.145, 1.794, 21.55], [1.031, 5.651, 18.701], [0.784, 10.541, 21.834], [6.035, 7.043, 21.838], [6.761, 9.808, 17.776], [10.137, 8.793, 18.961], [9.871, 1.798, 21.351], [1.899, 5.294, 21.549], [9.911, 10.545, 23.302], [9.909, 3.546, 23.303], [8.483, 10.875, 18.676], [9.912, 7.043, 23.309], [7.762, 10.566, 15.874], [5.78, 7.672, 13.943], [7.016, 1.746, 14.774], [1.301, 1.824, 19.115], [7.149, 5.295, 21.548], [3.164, 1.241, 18.86], [9.209, 5.6, 18.378], [2.817, 1.552, 15.861], [4.621, 1.793, 21.353], [7.472, 7.043, 23.366], [4.662, 10.544, 23.311], [2.104, 9.139, 15.832], [4.261, 1.651, 17.156], [8.616, 1.794, 22.935], [10.173, 9.721, 17.052], [4.662, 7.041, 23.307], [8.621, 8.792, 22.938], [1.904, 8.793, 21.547], [3.367, 5.291, 22.937], [7.468, 3.545, 23.364], [7.152, 8.792, 21.549], [6.031, 3.544, 21.837], [7.47, 10.542, 23.364], [9.289, 1.089, 16.979], [4.171, 3.596, 17.649], [6.032, 10.542, 21.838], [8.639, 2.61, 15.65], [0.855, 10.374, 19.654], [0.782, 3.544, 21.834], [5.323, 2.473, 15.422], [8.619, 5.294, 22.937], [1.896, 1.792, 21.547], [9.348, 4.345, 16.793], [0.784, 7.044, 21.838], [6.037, 3.514, 19.748], [5.258, 4.454, 15.962], [4.626, 8.799, 21.356], [4.658, 3.543, 23.306], [1.84, 4.544, 14.765], [6.398, 6.165, 13.32], [2.277, 10.69, 14.983], [8.143, 6.552, 13.414], [8.672, 2.898, 18.185], [3.624, 9.487, 19.328], [4.154, 7.978, 15.483], [6.041, 10.581, 13.937], [0.492, 8.464, 16.097], [7.33, 2.236, 12.858], [8.214, 5.998, 16.082], [7.765, 8.991, 13.644], [3.023, 5.996, 18.775], [3.788, 5.653, 15.643], [0.797, 4.581, 16.972], [8.2, 8.409, 18.739], [3.491, 10.293, 13.774], [4.589, 7.854, 11.185], [4.906, 9.414, 11.775], [0.559, 1.843, 17.354]]}, "run_times": ["melt and quench of 2 cells with the learned potential PET-MAD, 64 runs (164 atoms): 2,289 to 4,539 s each on 4 vCPUs (AMD EPYC, Intel Xeon).", "r²SCAN relaxation, 128 runs (164 atoms): 127 to 995 s each on 16 vCPUs (AMD EPYC, Intel Xeon).", "HSE06 single point, 4 runs (164 atoms): 463 to 758 s each on 16 vCPUs (AMD EPYC)."]}